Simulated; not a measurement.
{"series": "Oxygen vacancies in amorphous In–Y oxide (In:Y = 5:1)", "what_changes": "the site, named by the metals about the O that was taken out", "about": "These values are gathered from the members' own records, and the series may have further members that aren't given here. A pair of members is compared in the methods that have both. The methods disagree on it if two put it in opposite orders, each by more than any stated margin, and it's otherwise too close to tell if one is within that margin. Signs are counted likewise. A percentage is null where the mean size is within the margin. Agreement between methods doesn't show that they're right.", "quantities": [{"quantity": "the level (+2/0) from the conduction edge, in eV", "methods_and_checks": ["Plane-wave PAW DFT, in periodic amorphous cells of 52 to 72 metal atoms that a learned potential quenched and r²SCAN relaxed. r²SCAN found the structures, and the hybrids are single points there. DD-PBE0 has 1/ε∞ of exact exchange, and HISS is a double range-separated hybrid. \"HSE06, relaxed\" is no single point, but has each structure converged again in HSE06. At each charge DFT relaxed starting structures about the site, and for a full shell that stayed there a learned potential proposed more. The lowest form at the site was taken, which needn't be the lowest in the cell. Where hops were searched, it then settled, step by step, into any lower minimum that it reaches with its electrons kept, either over less than 0.2 eV or, if that minimum is no hop away, by a way no higher than its lowest hop. Values are for the settled form unless they say otherwise. A vacancy lies at that O site of the perfect film which is left over when all O are matched to those by the least movement, so it can move while trapped electrons stay on some of the same metals. An ionised one often settles at another site, and its main level then includes that move. Annealing, which wasn't done, would let an ionised one find lower sites and the glass close up further about it, and so raise its levels. Where no other start held two electrons, some moved metals or an O by 1 to 3 Å to make room for them, and how fast such a form arises is unknown. A formation energy has the Fermi level at the conduction edge, counts O from ½O₂ and H from ½H₂ at rest, and has Kumagai and Oba's correction for a charge's images. A level (q/q′) is the Fermi level at which those charges tie. Levels are counted from the same method's conduction edge in the perfect cell, with its atoms at rest, so a negative one is in the gap and a positive one in the band. A site that has no such form, as one that traps nothing, has no value. A random sample of defects was repeated, across some tens of amorphous oxides of In or Sn with various other cations. From each method's conduction edge, 136 levels lay on average 0.53 eV higher in r²SCAN than in the RPA with G₀W₀'s edge, and 0.38 higher in HSE06 (20 and 14% of G₀W₀'s gap). DD-PBE0's and HISS's differed from the RPA's by 2 and 4% of it (root mean squares), though their gaps are 19 and 23% wider. None of those was a one-electron level, or that of a hydroxyl's own search. Shallow forms may ionise in a larger cell. Nothing that this method gives for defects in this film has been checked against measurements. Against six measured amorphous oxides with Sn or Mg, HSE06's gaps were on average 31% too narrow, and HISS's and DD-PBE0's 12 and 15% off (root mean squares). What follows is of the same method in oxides of In, Ga and Zn alone. We found no measured thermodynamic level or formation energy of this defect in an amorphous film, so those and their trends with composition are unchecked. In crystalline ZnO, each method makes the vacancy deep, with no stable +1 charge, as is observed. Its filled level's depth there was 32% (1.0 eV) less than its absorption peak's energy in HSE06, which misses our bar of 0.8 eV, and 9 to 11% less in DD-PBE0 and HISS. With no bar set, 53 neutral vacancies' filled levels in amorphous InGaZnO₄ were compared with the mean optical depths of states in two sorts of transistor, which were put down to vacancies only by comparison with DFT. On average HSE06's were 17 and 31% too shallow, DD-PBE0's 36 and 13% too deep, and HISS's within 15%. HSE06's gap of amorphous InGaZnO₄ is 21% under measured ones, and DD-PBE0's and HISS's are 8 to 9% over."], "members": [{"member": "cell 1, site 140 (In3Y)", "r²SCAN": 0.16, "HSE06": -0.01, "DD-PBE0": -0.32, "HISS": -0.32}, {"member": "cell 1, site 65 (In4)", "r²SCAN": 0.16, "HSE06": 0.0, "DD-PBE0": -0.3, "HISS": -0.24}, {"member": "cell 2, site 68 (In2Y2)", "note": "It traps nothing in r²SCAN."}, {"member": "cell 2, site 88 (In3Y)", "note": "Its defect led to a lower form of the cell.", "r²SCAN": 1.61, "HSE06": 1.39, "DD-PBE0": 1.09, "HISS": 1.1}, {"member": "cell 3, site 62 (In2Y2)", "r²SCAN": 0.64, "HSE06": 0.52, "DD-PBE0": 0.23, "HISS": 0.36, "HSE06, relaxed": 0.5}, {"member": "cell 3, site 71 (In3Y)", "r²SCAN": 0.72, "HSE06": 0.58, "DD-PBE0": 0.28, "HISS": 0.36, "HSE06, relaxed": 0.56}, {"member": "cell 4, site 79 (In4)", "note": "Its defect led to a lower form of the cell.", "r²SCAN": 0.59, "HSE06": 0.45, "DD-PBE0": 0.15, "HISS": 0.23, "HSE06, relaxed": 0.42}, {"member": "cell 4, site 81 (In4)", "r²SCAN": 0.87, "HSE06": 0.68, "DD-PBE0": 0.37, "HISS": 0.36, "HSE06, relaxed": 0.66}, {"member": "cell 5, site 119 (In3Y)", "r²SCAN": -0.09, "HSE06": -0.18, "DD-PBE0": -0.49, "HISS": -0.44, "HSE06, relaxed": -0.18}, {"member": "cell 5, site 71 (In4)", "note": "Its defect led to a lower form of the cell.", "r²SCAN": 0.43, "HSE06": 0.25, "DD-PBE0": -0.06, "HISS": -0.04, "HSE06, relaxed": 0.2}, {"member": "cell 6, site 131 (In4)", "note": "Its trapped form is shallow in r²SCAN.", "r²SCAN": 0.25, "HSE06": 0.11, "DD-PBE0": -0.18, "HISS": -0.1, "HSE06, relaxed": 0.07}, {"member": "cell 6, site 79 (In3Y)", "r²SCAN": 0.65, "HSE06": 0.52, "DD-PBE0": 0.22, "HISS": 0.3, "HSE06, relaxed": 0.48}], "agreement": {"margin": 0.05, "all methods": {"on_each_member's_sign": {"agree": 7, "disagree": 4}, "on_each_pair's_order": {"agree": 49, "disagree": 0, "too_close_to_tell": 6}}, "HSE06 against r²SCAN": {"on_each_member's_sign": {"agree": 9, "disagree": 0, "too_close_to_tell": 2}, "on_each_pair's_order": {"agree": 52, "disagree": 0, "too_close_to_tell": 3}, "mean_difference": -0.153, "mean_absolute_difference_as_percent_of_the_mean_size": 27.2, "mean_absolute_difference_in_changes_between_members_as_percent_of_their_mean_size": 8.3}, "DD-PBE0 against r²SCAN": {"on_each_member's_sign": {"agree": 7, "disagree": 4}, "on_each_pair's_order": {"agree": 51, "disagree": 0, "too_close_to_tell": 4}, "mean_difference": -0.455, "mean_absolute_difference_as_percent_of_the_mean_size": 81.0, "mean_absolute_difference_in_changes_between_members_as_percent_of_their_mean_size": 9.0}, "HISS against r²SCAN": {"on_each_member's_sign": {"agree": 7, "disagree": 3, "too_close_to_tell": 1}, "on_each_pair's_order": {"agree": 49, "disagree": 0, "too_close_to_tell": 6}, "mean_difference": -0.402, "mean_absolute_difference_as_percent_of_the_mean_size": 71.6, "mean_absolute_difference_in_changes_between_members_as_percent_of_their_mean_size": 17.5}, "HSE06, relaxed against r²SCAN": {"on_each_member's_sign": {"agree": 8, "disagree": 0}, "on_each_pair's_order": {"agree": 26, "disagree": 0, "too_close_to_tell": 2}, "mean_difference": -0.169, "mean_absolute_difference_as_percent_of_the_mean_size": 31.8, "mean_absolute_difference_in_changes_between_members_as_percent_of_their_mean_size": 14.2}}}, {"quantity": "the level (+2/0) from the conduction edge once each charge has made the most downhill of its lowest few hops, if any, in eV", "methods_and_checks": ["Plane-wave PAW DFT, in periodic amorphous cells of 52 to 72 metal atoms that a learned potential quenched and r²SCAN relaxed. r²SCAN found the structures, and the hybrids are single points there. DD-PBE0 has 1/ε∞ of exact exchange, and HISS is a double range-separated hybrid. \"HSE06, relaxed\" is no single point, but has each structure converged again in HSE06. At each charge DFT relaxed starting structures about the site, and for a full shell that stayed there a learned potential proposed more. The lowest form at the site was taken, which needn't be the lowest in the cell. Where hops were searched, it then settled, step by step, into any lower minimum that it reaches with its electrons kept, either over less than 0.2 eV or, if that minimum is no hop away, by a way no higher than its lowest hop. Values are for the settled form unless they say otherwise. A vacancy lies at that O site of the perfect film which is left over when all O are matched to those by the least movement, so it can move while trapped electrons stay on some of the same metals. An ionised one often settles at another site, and its main level then includes that move. Annealing, which wasn't done, would let an ionised one find lower sites and the glass close up further about it, and so raise its levels. Where no other start held two electrons, some moved metals or an O by 1 to 3 Å to make room for them, and how fast such a form arises is unknown. A formation energy has the Fermi level at the conduction edge, counts O from ½O₂ and H from ½H₂ at rest, and has Kumagai and Oba's correction for a charge's images. A level (q/q′) is the Fermi level at which those charges tie. Levels are counted from the same method's conduction edge in the perfect cell, with its atoms at rest, so a negative one is in the gap and a positive one in the band. A site that has no such form, as one that traps nothing, has no value. A random sample of defects was repeated, across some tens of amorphous oxides of In or Sn with various other cations. From each method's conduction edge, 136 levels lay on average 0.53 eV higher in r²SCAN than in the RPA with G₀W₀'s edge, and 0.38 higher in HSE06 (20 and 14% of G₀W₀'s gap). DD-PBE0's and HISS's differed from the RPA's by 2 and 4% of it (root mean squares), though their gaps are 19 and 23% wider. None of those was a one-electron level, or that of a hydroxyl's own search. Shallow forms may ionise in a larger cell. Nothing that this method gives for defects in this film has been checked against measurements. Against six measured amorphous oxides with Sn or Mg, HSE06's gaps were on average 31% too narrow, and HISS's and DD-PBE0's 12 and 15% off (root mean squares). What follows is of the same method in oxides of In, Ga and Zn alone. We found no measured thermodynamic level or formation energy of this defect in an amorphous film, so those and their trends with composition are unchecked. In crystalline ZnO, each method makes the vacancy deep, with no stable +1 charge, as is observed. Its filled level's depth there was 32% (1.0 eV) less than its absorption peak's energy in HSE06, which misses our bar of 0.8 eV, and 9 to 11% less in DD-PBE0 and HISS. With no bar set, 53 neutral vacancies' filled levels in amorphous InGaZnO₄ were compared with the mean optical depths of states in two sorts of transistor, which were put down to vacancies only by comparison with DFT. On average HSE06's were 17 and 31% too shallow, DD-PBE0's 36 and 13% too deep, and HISS's within 15%. HSE06's gap of amorphous InGaZnO₄ is 21% under measured ones, and DD-PBE0's and HISS's are 8 to 9% over."], "members": [{"member": "cell 1, site 140 (In3Y)", "r²SCAN": 0.37, "HSE06": 0.21, "DD-PBE0": -0.09, "HISS": -0.04}, {"member": "cell 1, site 65 (In4)", "r²SCAN": 0.16, "HSE06": 0.0, "DD-PBE0": -0.3, "HISS": -0.24}, {"member": "cell 2, site 88 (In3Y)", "note": "Its defect led to a lower form of the cell.", "r²SCAN": 2.34, "HSE06": 2.14, "DD-PBE0": 1.84, "HISS": 1.9}, {"member": "cell 3, site 62 (In2Y2)", "r²SCAN": 0.64, "HSE06": 0.52, "DD-PBE0": 0.23, "HISS": 0.36, "HSE06, relaxed": 0.5}, {"member": "cell 3, site 71 (In3Y)", "r²SCAN": 0.63, "HSE06": 0.48, "DD-PBE0": 0.18, "HISS": 0.19, "HSE06, relaxed": 0.46}, {"member": "cell 4, site 79 (In4)", "note": "Its defect led to a lower form of the cell.", "r²SCAN": 0.56, "HSE06": 0.48, "DD-PBE0": 0.18, "HISS": 0.25, "HSE06, relaxed": 0.45}, {"member": "cell 4, site 81 (In4)", "r²SCAN": 0.87, "HSE06": 0.68, "DD-PBE0": 0.37, "HISS": 0.36, "HSE06, relaxed": 0.66}, {"member": "cell 5, site 119 (In3Y)", "r²SCAN": 0.35, "HSE06": 0.22, "DD-PBE0": -0.08, "HISS": -0.05, "HSE06, relaxed": 0.2}, {"member": "cell 5, site 71 (In4)", "note": "Its defect led to a lower form of the cell.", "r²SCAN": 0.58, "HSE06": 0.46, "DD-PBE0": 0.15, "HISS": 0.19, "HSE06, relaxed": 0.42}, {"member": "cell 6, site 131 (In4)", "note": "Its trapped form is shallow in r²SCAN.", "r²SCAN": 0.43, "HSE06": 0.25, "DD-PBE0": -0.04, "HISS": 0.0, "HSE06, relaxed": 0.21}, {"member": "cell 6, site 79 (In3Y)", "r²SCAN": 0.21, "HSE06": 0.03, "DD-PBE0": -0.27, "HISS": -0.25, "HSE06, relaxed": -0.03}], "agreement": {"margin": 0.05, "all methods": {"on_each_member's_sign": {"agree": 6, "disagree": 4, "too_close_to_tell": 1}, "on_each_pair's_order": {"agree": 45, "disagree": 1, "too_close_to_tell": 9}}, "HSE06 against r²SCAN": {"on_each_member's_sign": {"agree": 9, "disagree": 0, "too_close_to_tell": 2}, "on_each_pair's_order": {"agree": 46, "disagree": 0, "too_close_to_tell": 9}, "mean_difference": -0.152, "mean_absolute_difference_as_percent_of_the_mean_size": 23.4, "mean_absolute_difference_in_changes_between_members_as_percent_of_their_mean_size": 7.8}, "DD-PBE0 against r²SCAN": {"on_each_member's_sign": {"agree": 6, "disagree": 4, "too_close_to_tell": 1}, "on_each_pair's_order": {"agree": 46, "disagree": 0, "too_close_to_tell": 9}, "mean_difference": -0.452, "mean_absolute_difference_as_percent_of_the_mean_size": 69.6, "mean_absolute_difference_in_changes_between_members_as_percent_of_their_mean_size": 8.0}, "HISS against r²SCAN": {"on_each_member's_sign": {"agree": 6, "disagree": 2, "too_close_to_tell": 3}, "on_each_pair's_order": {"agree": 46, "disagree": 1, "too_close_to_tell": 8}, "mean_difference": -0.406, "mean_absolute_difference_as_percent_of_the_mean_size": 62.6, "mean_absolute_difference_in_changes_between_members_as_percent_of_their_mean_size": 13.3}, "HSE06, relaxed against r²SCAN": {"on_each_member's_sign": {"agree": 7, "disagree": 0, "too_close_to_tell": 1}, "on_each_pair's_order": {"agree": 22, "disagree": 0, "too_close_to_tell": 6}, "mean_difference": -0.175, "mean_absolute_difference_as_percent_of_the_mean_size": 32.8, "mean_absolute_difference_in_changes_between_members_as_percent_of_their_mean_size": 22.4}}}, {"quantity": "the level (+2/0) from the conduction edge with both charges at the chosen site, before any settling elsewhere, in eV", "methods_and_checks": ["Plane-wave PAW DFT, in periodic amorphous cells of 52 to 72 metal atoms that a learned potential quenched and r²SCAN relaxed. r²SCAN found the structures, and the hybrids are single points there. DD-PBE0 has 1/ε∞ of exact exchange, and HISS is a double range-separated hybrid. \"HSE06, relaxed\" is no single point, but has each structure converged again in HSE06. At each charge DFT relaxed starting structures about the site, and for a full shell that stayed there a learned potential proposed more. The lowest form at the site was taken, which needn't be the lowest in the cell. Where hops were searched, it then settled, step by step, into any lower minimum that it reaches with its electrons kept, either over less than 0.2 eV or, if that minimum is no hop away, by a way no higher than its lowest hop. Values are for the settled form unless they say otherwise. A vacancy lies at that O site of the perfect film which is left over when all O are matched to those by the least movement, so it can move while trapped electrons stay on some of the same metals. An ionised one often settles at another site, and its main level then includes that move. Annealing, which wasn't done, would let an ionised one find lower sites and the glass close up further about it, and so raise its levels. Where no other start held two electrons, some moved metals or an O by 1 to 3 Å to make room for them, and how fast such a form arises is unknown. A formation energy has the Fermi level at the conduction edge, counts O from ½O₂ and H from ½H₂ at rest, and has Kumagai and Oba's correction for a charge's images. A level (q/q′) is the Fermi level at which those charges tie. Levels are counted from the same method's conduction edge in the perfect cell, with its atoms at rest, so a negative one is in the gap and a positive one in the band. A site that has no such form, as one that traps nothing, has no value. A random sample of defects was repeated, across some tens of amorphous oxides of In or Sn with various other cations. From each method's conduction edge, 136 levels lay on average 0.53 eV higher in r²SCAN than in the RPA with G₀W₀'s edge, and 0.38 higher in HSE06 (20 and 14% of G₀W₀'s gap). DD-PBE0's and HISS's differed from the RPA's by 2 and 4% of it (root mean squares), though their gaps are 19 and 23% wider. None of those was a one-electron level, or that of a hydroxyl's own search. Shallow forms may ionise in a larger cell. Nothing that this method gives for defects in this film has been checked against measurements. Against six measured amorphous oxides with Sn or Mg, HSE06's gaps were on average 31% too narrow, and HISS's and DD-PBE0's 12 and 15% off (root mean squares). What follows is of the same method in oxides of In, Ga and Zn alone. We found no measured thermodynamic level or formation energy of this defect in an amorphous film, so those and their trends with composition are unchecked. In crystalline ZnO, each method makes the vacancy deep, with no stable +1 charge, as is observed. Its filled level's depth there was 32% (1.0 eV) less than its absorption peak's energy in HSE06, which misses our bar of 0.8 eV, and 9 to 11% less in DD-PBE0 and HISS. With no bar set, 53 neutral vacancies' filled levels in amorphous InGaZnO₄ were compared with the mean optical depths of states in two sorts of transistor, which were put down to vacancies only by comparison with DFT. On average HSE06's were 17 and 31% too shallow, DD-PBE0's 36 and 13% too deep, and HISS's within 15%. HSE06's gap of amorphous InGaZnO₄ is 21% under measured ones, and DD-PBE0's and HISS's are 8 to 9% over."], "members": [{"member": "cell 1, site 140 (In3Y)", "r²SCAN": -0.07, "HSE06": -0.22, "DD-PBE0": -0.52, "HISS": -0.51}, {"member": "cell 1, site 65 (In4)", "r²SCAN": 0.16, "HSE06": 0.0, "DD-PBE0": -0.3, "HISS": -0.24}, {"member": "cell 2, site 88 (In3Y)", "note": "Its defect led to a lower form of the cell.", "r²SCAN": 1.61, "HSE06": 1.39, "DD-PBE0": 1.09, "HISS": 1.1}, {"member": "cell 3, site 62 (In2Y2)", "r²SCAN": 0.7, "HSE06": 0.54, "DD-PBE0": 0.24, "HISS": 0.31, "HSE06, relaxed": 0.52}, {"member": "cell 3, site 71 (In3Y)", "r²SCAN": -0.48, "HSE06": -0.64, "DD-PBE0": -0.94, "HISS": -0.94, "HSE06, relaxed": -0.67}, {"member": "cell 4, site 79 (In4)", "note": "Its defect led to a lower form of the cell.", "r²SCAN": 0.05, "HSE06": -0.1, "DD-PBE0": -0.4, "HISS": -0.37, "HSE06, relaxed": -0.12}, {"member": "cell 4, site 81 (In4)", "r²SCAN": 0.28, "HSE06": 0.1, "DD-PBE0": -0.2, "HISS": -0.21, "HSE06, relaxed": 0.07}, {"member": "cell 5, site 119 (In3Y)", "r²SCAN": -0.09, "HSE06": -0.18, "DD-PBE0": -0.49, "HISS": -0.44, "HSE06, relaxed": -0.18}, {"member": "cell 5, site 71 (In4)", "note": "Its defect led to a lower form of the cell.", "r²SCAN": 0.15, "HSE06": 0.0, "DD-PBE0": -0.3, "HISS": -0.26, "HSE06, relaxed": -0.04}, {"member": "cell 6, site 131 (In4)", "note": "Its trapped form is shallow in r²SCAN.", "r²SCAN": 0.25, "HSE06": 0.11, "DD-PBE0": -0.18, "HISS": -0.1, "HSE06, relaxed": 0.07}, {"member": "cell 6, site 79 (In3Y)", "r²SCAN": -0.23, "HSE06": -0.38, "DD-PBE0": -0.69, "HISS": -0.71, "HSE06, relaxed": -0.4}], "agreement": {"margin": 0.05, "all methods": {"on_each_member's_sign": {"agree": 6, "disagree": 4, "too_close_to_tell": 1}, "on_each_pair's_order": {"agree": 50, "disagree": 0, "too_close_to_tell": 5}}, "HSE06 against r²SCAN": {"on_each_member's_sign": {"agree": 8, "disagree": 0, "too_close_to_tell": 3}, "on_each_pair's_order": {"agree": 52, "disagree": 0, "too_close_to_tell": 3}, "mean_difference": -0.155, "mean_absolute_difference_as_percent_of_the_mean_size": 42.0, "mean_absolute_difference_in_changes_between_members_as_percent_of_their_mean_size": 5.4}, "DD-PBE0 against r²SCAN": {"on_each_member's_sign": {"agree": 6, "disagree": 4, "too_close_to_tell": 1}, "on_each_pair's_order": {"agree": 52, "disagree": 0, "too_close_to_tell": 3}, "mean_difference": -0.456, "mean_absolute_difference_as_percent_of_the_mean_size": 123.3, "mean_absolute_difference_in_changes_between_members_as_percent_of_their_mean_size": 5.4}, "HISS against r²SCAN": {"on_each_member's_sign": {"agree": 6, "disagree": 4, "too_close_to_tell": 1}, "on_each_pair's_order": {"agree": 50, "disagree": 0, "too_close_to_tell": 5}, "mean_difference": -0.427, "mean_absolute_difference_as_percent_of_the_mean_size": 115.5, "mean_absolute_difference_in_changes_between_members_as_percent_of_their_mean_size": 11.1}, "HSE06, relaxed against r²SCAN": {"on_each_member's_sign": {"agree": 6, "disagree": 0, "too_close_to_tell": 2}, "on_each_pair's_order": {"agree": 27, "disagree": 0, "too_close_to_tell": 1}, "mean_difference": -0.172, "mean_absolute_difference_as_percent_of_the_mean_size": 61.9, "mean_absolute_difference_in_changes_between_members_as_percent_of_their_mean_size": 8.4}}}, {"quantity": "the formation energy at charge +2, in eV", "methods_and_checks": ["Plane-wave PAW DFT, in periodic amorphous cells of 52 to 72 metal atoms that a learned potential quenched and r²SCAN relaxed. r²SCAN found the structures, and the hybrids are single points there. DD-PBE0 has 1/ε∞ of exact exchange, and HISS is a double range-separated hybrid. \"HSE06, relaxed\" is no single point, but has each structure converged again in HSE06. At each charge DFT relaxed starting structures about the site, and for a full shell that stayed there a learned potential proposed more. The lowest form at the site was taken, which needn't be the lowest in the cell. Where hops were searched, it then settled, step by step, into any lower minimum that it reaches with its electrons kept, either over less than 0.2 eV or, if that minimum is no hop away, by a way no higher than its lowest hop. Values are for the settled form unless they say otherwise. A vacancy lies at that O site of the perfect film which is left over when all O are matched to those by the least movement, so it can move while trapped electrons stay on some of the same metals. An ionised one often settles at another site, and its main level then includes that move. Annealing, which wasn't done, would let an ionised one find lower sites and the glass close up further about it, and so raise its levels. Where no other start held two electrons, some moved metals or an O by 1 to 3 Å to make room for them, and how fast such a form arises is unknown. A formation energy has the Fermi level at the conduction edge, counts O from ½O₂ and H from ½H₂ at rest, and has Kumagai and Oba's correction for a charge's images. A level (q/q′) is the Fermi level at which those charges tie. Levels are counted from the same method's conduction edge in the perfect cell, with its atoms at rest, so a negative one is in the gap and a positive one in the band. A site that has no such form, as one that traps nothing, has no value. A random sample of defects was repeated, across some tens of amorphous oxides of In or Sn with various other cations. From each method's conduction edge, 136 levels lay on average 0.53 eV higher in r²SCAN than in the RPA with G₀W₀'s edge, and 0.38 higher in HSE06 (20 and 14% of G₀W₀'s gap). DD-PBE0's and HISS's differed from the RPA's by 2 and 4% of it (root mean squares), though their gaps are 19 and 23% wider. None of those was a one-electron level, or that of a hydroxyl's own search. Shallow forms may ionise in a larger cell. Nothing that this method gives for defects in this film has been checked against measurements. Against six measured amorphous oxides with Sn or Mg, HSE06's gaps were on average 31% too narrow, and HISS's and DD-PBE0's 12 and 15% off (root mean squares). What follows is of the same method in oxides of In, Ga and Zn alone. We found no measured thermodynamic level or formation energy of this defect in an amorphous film, so those and their trends with composition are unchecked. In crystalline ZnO, each method makes the vacancy deep, with no stable +1 charge, as is observed. Its filled level's depth there was 32% (1.0 eV) less than its absorption peak's energy in HSE06, which misses our bar of 0.8 eV, and 9 to 11% less in DD-PBE0 and HISS. With no bar set, 53 neutral vacancies' filled levels in amorphous InGaZnO₄ were compared with the mean optical depths of states in two sorts of transistor, which were put down to vacancies only by comparison with DFT. On average HSE06's were 17 and 31% too shallow, DD-PBE0's 36 and 13% too deep, and HISS's within 15%. HSE06's gap of amorphous InGaZnO₄ is 21% under measured ones, and DD-PBE0's and HISS's are 8 to 9% over."], "members": [{"member": "cell 1, site 140 (In3Y)", "r²SCAN": 2.9, "HSE06": 2.87, "DD-PBE0": 3.49, "HISS": 3.79, "HSE06, relaxed": 2.93}, {"member": "cell 1, site 65 (In4)", "r²SCAN": 2.68, "HSE06": 2.78, "DD-PBE0": 3.41, "HISS": 3.81, "HSE06, relaxed": 2.87}, {"member": "cell 2, site 68 (In2Y2)", "r²SCAN": 3.2, "HSE06": 3.21, "DD-PBE0": 3.84, "HISS": 4.21, "HSE06, relaxed": 3.25}, {"member": "cell 2, site 88 (In3Y)", "note": "Its defect led to a lower form of the cell.", "r²SCAN": 3.53, "HSE06": 3.68, "DD-PBE0": 4.3, "HISS": 4.8, "HSE06, relaxed": 3.74}, {"member": "cell 3, site 62 (In2Y2)", "note": "Its own metals are In4.", "r²SCAN": 2.42, "HSE06": 2.41, "DD-PBE0": 3.03, "HISS": 3.26, "HSE06, relaxed": 2.47}, {"member": "cell 3, site 71 (In3Y)", "r²SCAN": 2.03, "HSE06": 2.08, "DD-PBE0": 2.71, "HISS": 3.11, "HSE06, relaxed": 2.13}, {"member": "cell 4, site 79 (In4)", "note": "Its own metals are In2Y. Its defect led to a lower form of the cell.", "r²SCAN": 2.79, "HSE06": 2.78, "DD-PBE0": 3.41, "HISS": 3.69, "HSE06, relaxed": 2.84}, {"member": "cell 4, site 81 (In4)", "note": "Its own metals are In3.", "r²SCAN": 1.99, "HSE06": 2.13, "DD-PBE0": 2.76, "HISS": 3.23, "HSE06, relaxed": 2.16}, {"member": "cell 5, site 119 (In3Y)", "r²SCAN": 3.69, "HSE06": 3.65, "DD-PBE0": 4.28, "HISS": 4.59, "HSE06, relaxed": 3.63}, {"member": "cell 5, site 71 (In4)", "note": "Its own metals are In3Y. Its defect led to a lower form of the cell.", "r²SCAN": 2.37, "HSE06": 2.51, "DD-PBE0": 3.13, "HISS": 3.55, "HSE06, relaxed": 2.64}, {"member": "cell 6, site 131 (In4)", "r²SCAN": 3.18, "HSE06": 3.24, "DD-PBE0": 3.86, "HISS": 4.25, "HSE06, relaxed": 3.31}, {"member": "cell 6, site 79 (In3Y)", "r²SCAN": 2.77, "HSE06": 2.79, "DD-PBE0": 3.42, "HISS": 3.72, "HSE06, relaxed": 2.87}], "agreement": {"margin": 0.05, "all methods": {"on_each_member's_sign": {"agree": 12, "disagree": 0}, "on_each_pair's_order": {"agree": 57, "disagree": 3, "too_close_to_tell": 6}}, "HSE06 against r²SCAN": {"on_each_member's_sign": {"agree": 12, "disagree": 0}, "on_each_pair's_order": {"agree": 59, "disagree": 0, "too_close_to_tell": 7}, "mean_difference": 0.0483, "mean_absolute_difference_as_percent_of_the_mean_size": 2.3, "mean_absolute_difference_in_changes_between_members_as_percent_of_their_mean_size": 12.7}, "DD-PBE0 against r²SCAN": {"on_each_member's_sign": {"agree": 12, "disagree": 0}, "on_each_pair's_order": {"agree": 59, "disagree": 0, "too_close_to_tell": 7}, "mean_difference": 0.674, "mean_absolute_difference_as_percent_of_the_mean_size": 24.1, "mean_absolute_difference_in_changes_between_members_as_percent_of_their_mean_size": 12.6}, "HISS against r²SCAN": {"on_each_member's_sign": {"agree": 12, "disagree": 0}, "on_each_pair's_order": {"agree": 57, "disagree": 3, "too_close_to_tell": 6}, "mean_difference": 1.04, "mean_absolute_difference_as_percent_of_the_mean_size": 37.1, "mean_absolute_difference_in_changes_between_members_as_percent_of_their_mean_size": 26.9}, "HSE06, relaxed against r²SCAN": {"on_each_member's_sign": {"agree": 12, "disagree": 0}, "on_each_pair's_order": {"agree": 59, "disagree": 1, "too_close_to_tell": 6}, "mean_difference": 0.108, "mean_absolute_difference_as_percent_of_the_mean_size": 4.2, "mean_absolute_difference_in_changes_between_members_as_percent_of_their_mean_size": 16.6}}}, {"quantity": "the formation energy at charge 0, in eV", "methods_and_checks": ["Plane-wave PAW DFT, in periodic amorphous cells of 52 to 72 metal atoms that a learned potential quenched and r²SCAN relaxed. r²SCAN found the structures, and the hybrids are single points there. DD-PBE0 has 1/ε∞ of exact exchange, and HISS is a double range-separated hybrid. \"HSE06, relaxed\" is no single point, but has each structure converged again in HSE06. At each charge DFT relaxed starting structures about the site, and for a full shell that stayed there a learned potential proposed more. The lowest form at the site was taken, which needn't be the lowest in the cell. Where hops were searched, it then settled, step by step, into any lower minimum that it reaches with its electrons kept, either over less than 0.2 eV or, if that minimum is no hop away, by a way no higher than its lowest hop. Values are for the settled form unless they say otherwise. A vacancy lies at that O site of the perfect film which is left over when all O are matched to those by the least movement, so it can move while trapped electrons stay on some of the same metals. An ionised one often settles at another site, and its main level then includes that move. Annealing, which wasn't done, would let an ionised one find lower sites and the glass close up further about it, and so raise its levels. Where no other start held two electrons, some moved metals or an O by 1 to 3 Å to make room for them, and how fast such a form arises is unknown. A formation energy has the Fermi level at the conduction edge, counts O from ½O₂ and H from ½H₂ at rest, and has Kumagai and Oba's correction for a charge's images. A level (q/q′) is the Fermi level at which those charges tie. Levels are counted from the same method's conduction edge in the perfect cell, with its atoms at rest, so a negative one is in the gap and a positive one in the band. A site that has no such form, as one that traps nothing, has no value. A random sample of defects was repeated, across some tens of amorphous oxides of In or Sn with various other cations. From each method's conduction edge, 136 levels lay on average 0.53 eV higher in r²SCAN than in the RPA with G₀W₀'s edge, and 0.38 higher in HSE06 (20 and 14% of G₀W₀'s gap). DD-PBE0's and HISS's differed from the RPA's by 2 and 4% of it (root mean squares), though their gaps are 19 and 23% wider. None of those was a one-electron level, or that of a hydroxyl's own search. Shallow forms may ionise in a larger cell. Nothing that this method gives for defects in this film has been checked against measurements. Against six measured amorphous oxides with Sn or Mg, HSE06's gaps were on average 31% too narrow, and HISS's and DD-PBE0's 12 and 15% off (root mean squares). What follows is of the same method in oxides of In, Ga and Zn alone. We found no measured thermodynamic level or formation energy of this defect in an amorphous film, so those and their trends with composition are unchecked. In crystalline ZnO, each method makes the vacancy deep, with no stable +1 charge, as is observed. Its filled level's depth there was 32% (1.0 eV) less than its absorption peak's energy in HSE06, which misses our bar of 0.8 eV, and 9 to 11% less in DD-PBE0 and HISS. With no bar set, 53 neutral vacancies' filled levels in amorphous InGaZnO₄ were compared with the mean optical depths of states in two sorts of transistor, which were put down to vacancies only by comparison with DFT. On average HSE06's were 17 and 31% too shallow, DD-PBE0's 36 and 13% too deep, and HISS's within 15%. HSE06's gap of amorphous InGaZnO₄ is 21% under measured ones, and DD-PBE0's and HISS's are 8 to 9% over."], "members": [{"member": "cell 1, site 140 (In3Y)", "r²SCAN": 3.21, "HSE06": 2.84, "DD-PBE0": 2.86, "HISS": 3.16}, {"member": "cell 1, site 65 (In4)", "r²SCAN": 3.01, "HSE06": 2.79, "DD-PBE0": 2.81, "HISS": 3.32}, {"member": "cell 2, site 88 (In3Y)", "note": "Its defect led to a lower form of the cell.", "r²SCAN": 6.74, "HSE06": 6.45, "DD-PBE0": 6.49, "HISS": 7.0}, {"member": "cell 3, site 62 (In2Y2)", "note": "Its own metals are In3.", "r²SCAN": 3.7, "HSE06": 3.45, "DD-PBE0": 3.48, "HISS": 3.97, "HSE06, relaxed": 3.47}, {"member": "cell 3, site 71 (In3Y)", "r²SCAN": 3.47, "HSE06": 3.25, "DD-PBE0": 3.28, "HISS": 3.82, "HSE06, relaxed": 3.25}, {"member": "cell 4, site 79 (In4)", "note": "Its defect led to a lower form of the cell.", "r²SCAN": 3.98, "HSE06": 3.68, "DD-PBE0": 3.71, "HISS": 4.14, "HSE06, relaxed": 3.69}, {"member": "cell 4, site 81 (In4)", "r²SCAN": 3.73, "HSE06": 3.49, "DD-PBE0": 3.51, "HISS": 3.94, "HSE06, relaxed": 3.48}, {"member": "cell 5, site 119 (In3Y)", "r²SCAN": 3.5, "HSE06": 3.29, "DD-PBE0": 3.3, "HISS": 3.71, "HSE06, relaxed": 3.27}, {"member": "cell 5, site 71 (In4)", "note": "Its defect led to a lower form of the cell.", "r²SCAN": 3.22, "HSE06": 3.01, "DD-PBE0": 3.02, "HISS": 3.48, "HSE06, relaxed": 3.04}, {"member": "cell 6, site 131 (In4)", "note": "Its trapped form is shallow in r²SCAN.", "r²SCAN": 3.69, "HSE06": 3.46, "DD-PBE0": 3.5, "HISS": 4.04, "HSE06, relaxed": 3.45}, {"member": "cell 6, site 79 (In3Y)", "r²SCAN": 4.06, "HSE06": 3.84, "DD-PBE0": 3.86, "HISS": 4.33, "HSE06, relaxed": 3.84}], "agreement": {"margin": 0.05, "all methods": {"on_each_member's_sign": {"agree": 11, "disagree": 0}, "on_each_pair's_order": {"agree": 49, "disagree": 1, "too_close_to_tell": 5}}, "HSE06 against r²SCAN": {"on_each_member's_sign": {"agree": 11, "disagree": 0}, "on_each_pair's_order": {"agree": 49, "disagree": 0, "too_close_to_tell": 6}, "mean_difference": -0.251, "mean_absolute_difference_as_percent_of_the_mean_size": 6.5, "mean_absolute_difference_in_changes_between_members_as_percent_of_their_mean_size": 5.8}, "DD-PBE0 against r²SCAN": {"on_each_member's_sign": {"agree": 11, "disagree": 0}, "on_each_pair's_order": {"agree": 49, "disagree": 0, "too_close_to_tell": 6}, "mean_difference": -0.226, "mean_absolute_difference_as_percent_of_the_mean_size": 5.9, "mean_absolute_difference_in_changes_between_members_as_percent_of_their_mean_size": 5.3}, "HISS against r²SCAN": {"on_each_member's_sign": {"agree": 11, "disagree": 0}, "on_each_pair's_order": {"agree": 49, "disagree": 1, "too_close_to_tell": 5}, "mean_difference": 0.236, "mean_absolute_difference_as_percent_of_the_mean_size": 6.4, "mean_absolute_difference_in_changes_between_members_as_percent_of_their_mean_size": 12.7}, "HSE06, relaxed against r²SCAN": {"on_each_member's_sign": {"agree": 8, "disagree": 0}, "on_each_pair's_order": {"agree": 24, "disagree": 0, "too_close_to_tell": 4}, "mean_difference": -0.232, "mean_absolute_difference_as_percent_of_the_mean_size": 6.3, "mean_absolute_difference_in_changes_between_members_as_percent_of_their_mean_size": 10.7}}}, {"quantity": "the barrier of the lowest hop found at charge +2 (the vacancy moves), in eV", "methods_and_checks": ["Plane-wave PAW DFT, in periodic amorphous cells of 52 to 72 metal atoms that a learned potential quenched and r²SCAN relaxed. r²SCAN found the structures, and the hybrids are single points there. DD-PBE0 has 1/ε∞ of exact exchange, and HISS is a double range-separated hybrid. \"HSE06, relaxed\" is no single point, but has each structure converged again in HSE06. At each charge DFT relaxed starting structures about the site, and for a full shell that stayed there a learned potential proposed more. The lowest form at the site was taken, which needn't be the lowest in the cell. Where hops were searched, it then settled, step by step, into any lower minimum that it reaches with its electrons kept, either over less than 0.2 eV or, if that minimum is no hop away, by a way no higher than its lowest hop. Values are for the settled form unless they say otherwise. A vacancy lies at that O site of the perfect film which is left over when all O are matched to those by the least movement, so it can move while trapped electrons stay on some of the same metals. An ionised one often settles at another site, and its main level then includes that move. Annealing, which wasn't done, would let an ionised one find lower sites and the glass close up further about it, and so raise its levels. Where no other start held two electrons, some moved metals or an O by 1 to 3 Å to make room for them, and how fast such a form arises is unknown. A hop moves an O or H by over 1.5 Å to another site, or changes what an H is bonded to. It keeps any trapped electrons at every minimum and saddle on its way, and in r²SCAN has a barrier back of at least 0.15 eV. Its barrier is r²SCAN's highest saddle over the start, with no zero-point energy or correction for images. Where it has several, those within 0.1 eV of that one were tested too, and some lower ones, as where its prefactor is large. Its rate adds the waiting time over any of them that lengthens the wait by a quarter or more in some method. An untested one may still be the slowest. A rate is along that one way, and counts no time in any minimum but the start. A hop's end may fall further. A single hop may be undone, so these aren't the activation energies of diffusion. A hop is a site's lowest of its sort in r²SCAN, even where the defect would sooner ionise. A site has no value where none of that sort was converged, and may have none where its search suggests a lower one, so those that have one needn't be typical. Nor has it one in a method in which the hop is shallow, with a filled level at its start or a counted saddle over the conduction edge or within 0.3 eV of it. A random sample of defects was repeated, across some tens of amorphous oxides of In or Sn with various other cations. Against the RPA at the same structures, 227 barriers differed by 14% of their mean in r²SCAN, 8% in HSE06, 7% in DD-PBE0 and 18% in HISS (root mean squares). On average r²SCAN's were 7% lower, and HISS's 7% higher. The following tests are of the same methods in amorphous In–Ga–Zn oxides, and not in this film. Converged again in cells eight times as large, in r²SCAN at the lower cutoff, 61 barriers moved by 0.10 eV (root mean square; 12% of their mean), and most where the defect rearranges the film widely. Nine more had saddles whose filled level lay over r²SCAN's conduction edge or within 0.3 eV of it, and at least four of those ionised. Even with their electrons kept at the defect, the nine fell by 25% on average (17% in HSE06 at those structures), and two by over 75%. Nothing that this method gives for defects in this film has been checked against measurements. Against six measured amorphous oxides with Sn or Mg, HSE06's gaps were on average 31% too narrow, and HISS's and DD-PBE0's 12 and 15% off (root mean squares). What follows is of the same method in oxides of In, Ga and Zn alone. We found no measured barrier or rate that is known to be this defect's, so these values are unchecked. Models of films' anneals and transistors' drift that were built on like calculations have missed their tests against measurements."], "members": [{"member": "cell 1, site 140 (In3Y)", "r²SCAN": 0.25, "HSE06": 0.28, "DD-PBE0": 0.28, "HISS": 0.35, "HSE06, relaxed": 0.28}, {"member": "cell 1, site 65 (In4)", "r²SCAN": 0.6, "HSE06": 0.58, "DD-PBE0": 0.58, "HISS": 0.62, "HSE06, relaxed": 0.56}, {"member": "cell 2, site 68 (In2Y2)", "r²SCAN": 0.43, "HSE06": 0.33, "DD-PBE0": 0.33, "HISS": 0.3, "HSE06, relaxed": 0.32}, {"member": "cell 2, site 88 (In3Y)", "note": "Its defect led to a lower form of the cell.", "r²SCAN": 0.47, "HSE06": 0.52, "DD-PBE0": 0.52, "HISS": 0.6, "HSE06, relaxed": 0.5}, {"member": "cell 3, site 62 (In2Y2)", "note": "Its own metals are In4.", "r²SCAN": 0.75, "HSE06": 0.86, "DD-PBE0": 0.86, "HISS": 1.02, "HSE06, relaxed": 0.87}, {"member": "cell 3, site 71 (In3Y)", "r²SCAN": 1.18, "HSE06": 1.28, "DD-PBE0": 1.28, "HISS": 1.38, "HSE06, relaxed": 1.26}, {"member": "cell 4, site 79 (In4)", "note": "Its own metals are In2Y. Its defect led to a lower form of the cell.", "r²SCAN": 0.32, "HSE06": 0.42, "DD-PBE0": 0.42, "HISS": 0.53, "HSE06, relaxed": 0.43}, {"member": "cell 4, site 81 (In4)", "note": "Its own metals are In3.", "r²SCAN": 1.44, "HSE06": 1.42, "DD-PBE0": 1.42, "HISS": 1.39, "HSE06, relaxed": 1.43}, {"member": "cell 5, site 119 (In3Y)", "r²SCAN": 0.31, "HSE06": 0.38, "DD-PBE0": 0.38, "HISS": 0.46}, {"member": "cell 5, site 71 (In4)", "note": "Its own metals are In3Y. Its defect led to a lower form of the cell.", "r²SCAN": 0.81, "HSE06": 0.72, "DD-PBE0": 0.73, "HISS": 0.68, "HSE06, relaxed": 0.72}, {"member": "cell 6, site 131 (In4)", "r²SCAN": 0.22, "HSE06": 0.21, "DD-PBE0": 0.21, "HISS": 0.2, "HSE06, relaxed": 0.21}, {"member": "cell 6, site 79 (In3Y)", "r²SCAN": 0.53, "HSE06": 0.69, "DD-PBE0": 0.68, "HISS": 0.88, "HSE06, relaxed": 0.7}], "agreement": {"margin": 0.05, "all methods": {"on_each_member's_sign": {"agree": 12, "disagree": 0}, "on_each_pair's_order": {"agree": 55, "disagree": 5, "too_close_to_tell": 6}}, "HSE06 against r²SCAN": {"on_each_member's_sign": {"agree": 12, "disagree": 0}, "on_each_pair's_order": {"agree": 57, "disagree": 3, "too_close_to_tell": 6}, "mean_difference": 0.0317, "mean_absolute_difference_as_percent_of_the_mean_size": 11.8, "mean_absolute_difference_in_changes_between_members_as_percent_of_their_mean_size": 22.7}, "DD-PBE0 against r²SCAN": {"on_each_member's_sign": {"agree": 12, "disagree": 0}, "on_each_pair's_order": {"agree": 57, "disagree": 3, "too_close_to_tell": 6}, "mean_difference": 0.0317, "mean_absolute_difference_as_percent_of_the_mean_size": 11.5, "mean_absolute_difference_in_changes_between_members_as_percent_of_their_mean_size": 22.0}, "HISS against r²SCAN": {"on_each_member's_sign": {"agree": 12, "disagree": 0}, "on_each_pair's_order": {"agree": 55, "disagree": 5, "too_close_to_tell": 6}, "mean_difference": 0.0917, "mean_absolute_difference_as_percent_of_the_mean_size": 24.1, "mean_absolute_difference_in_changes_between_members_as_percent_of_their_mean_size": 43.6}, "HSE06, relaxed against r²SCAN": {"on_each_member's_sign": {"agree": 11, "disagree": 0}, "on_each_pair's_order": {"agree": 48, "disagree": 3, "too_close_to_tell": 4}, "mean_difference": 0.0255, "mean_absolute_difference_as_percent_of_the_mean_size": 11.4, "mean_absolute_difference_in_changes_between_members_as_percent_of_their_mean_size": 24.1}}}, {"quantity": "the barrier of the lowest hop found at charge 0 (the vacancy moves), in eV", "methods_and_checks": ["Plane-wave PAW DFT, in periodic amorphous cells of 52 to 72 metal atoms that a learned potential quenched and r²SCAN relaxed. r²SCAN found the structures, and the hybrids are single points there. DD-PBE0 has 1/ε∞ of exact exchange, and HISS is a double range-separated hybrid. \"HSE06, relaxed\" is no single point, but has each structure converged again in HSE06. At each charge DFT relaxed starting structures about the site, and for a full shell that stayed there a learned potential proposed more. The lowest form at the site was taken, which needn't be the lowest in the cell. Where hops were searched, it then settled, step by step, into any lower minimum that it reaches with its electrons kept, either over less than 0.2 eV or, if that minimum is no hop away, by a way no higher than its lowest hop. Values are for the settled form unless they say otherwise. A vacancy lies at that O site of the perfect film which is left over when all O are matched to those by the least movement, so it can move while trapped electrons stay on some of the same metals. An ionised one often settles at another site, and its main level then includes that move. Annealing, which wasn't done, would let an ionised one find lower sites and the glass close up further about it, and so raise its levels. Where no other start held two electrons, some moved metals or an O by 1 to 3 Å to make room for them, and how fast such a form arises is unknown. A hop moves an O or H by over 1.5 Å to another site, or changes what an H is bonded to. It keeps any trapped electrons at every minimum and saddle on its way, and in r²SCAN has a barrier back of at least 0.15 eV. Its barrier is r²SCAN's highest saddle over the start, with no zero-point energy or correction for images. Where it has several, those within 0.1 eV of that one were tested too, and some lower ones, as where its prefactor is large. Its rate adds the waiting time over any of them that lengthens the wait by a quarter or more in some method. An untested one may still be the slowest. A rate is along that one way, and counts no time in any minimum but the start. A hop's end may fall further. A single hop may be undone, so these aren't the activation energies of diffusion. A hop is a site's lowest of its sort in r²SCAN, even where the defect would sooner ionise. A site has no value where none of that sort was converged, and may have none where its search suggests a lower one, so those that have one needn't be typical. Nor has it one in a method in which the hop is shallow, with a filled level at its start or a counted saddle over the conduction edge or within 0.3 eV of it. A random sample of defects was repeated, across some tens of amorphous oxides of In or Sn with various other cations. Against the RPA at the same structures, 227 barriers differed by 14% of their mean in r²SCAN, 8% in HSE06, 7% in DD-PBE0 and 18% in HISS (root mean squares). On average r²SCAN's were 7% lower, and HISS's 7% higher. The following tests are of the same methods in amorphous In–Ga–Zn oxides, and not in this film. Converged again in cells eight times as large, in r²SCAN at the lower cutoff, 61 barriers moved by 0.10 eV (root mean square; 12% of their mean), and most where the defect rearranges the film widely. Nine more had saddles whose filled level lay over r²SCAN's conduction edge or within 0.3 eV of it, and at least four of those ionised. Even with their electrons kept at the defect, the nine fell by 25% on average (17% in HSE06 at those structures), and two by over 75%. Nothing that this method gives for defects in this film has been checked against measurements. Against six measured amorphous oxides with Sn or Mg, HSE06's gaps were on average 31% too narrow, and HISS's and DD-PBE0's 12 and 15% off (root mean squares). What follows is of the same method in oxides of In, Ga and Zn alone. We found no measured barrier or rate that is known to be this defect's, so these values are unchecked. Models of films' anneals and transistors' drift that were built on like calculations have missed their tests against measurements."], "members": [{"member": "cell 1, site 140 (In3Y)", "note": "In r²SCAN it would probably ionise first.", "DD-PBE0": 1.51, "HISS": 1.81}, {"member": "cell 3, site 71 (In3Y)", "note": "In r²SCAN it would probably ionise first.", "HSE06": 1.79, "DD-PBE0": 1.83, "HISS": 2.04, "HSE06, relaxed": 1.77}, {"member": "cell 4, site 79 (In4)", "note": "Its defect led to a lower form of the cell.", "DD-PBE0": 0.87}, {"member": "cell 5, site 119 (In3Y)", "note": "In r²SCAN it would probably ionise first.", "HSE06": 1.45, "DD-PBE0": 1.48, "HISS": 1.78, "HSE06, relaxed": 1.46}, {"member": "cell 5, site 71 (In4)", "note": "Its defect led to a lower form of the cell. In r²SCAN it would probably ionise first.", "HSE06": 1.12, "DD-PBE0": 1.15, "HISS": 1.06, "HSE06, relaxed": 1.13}, {"member": "cell 6, site 79 (In3Y)", "DD-PBE0": 0.61, "HISS": 0.7, "HSE06, relaxed": 0.51}], "agreement": {"margin": 0.05, "all methods": {"on_each_member's_sign": {"agree": 5, "disagree": 0}, "on_each_pair's_order": {"agree": 9, "disagree": 0, "too_close_to_tell": 1}}, "HISS against DD-PBE0": {"on_each_member's_sign": {"agree": 5, "disagree": 0}, "on_each_pair's_order": {"agree": 9, "disagree": 0, "too_close_to_tell": 1}, "mean_difference": 0.162, "mean_absolute_difference_as_percent_of_the_mean_size": 15.0, "mean_absolute_difference_in_changes_between_members_as_percent_of_their_mean_size": 35.4}, "HSE06, relaxed against DD-PBE0": {"on_each_member's_sign": {"agree": 4, "disagree": 0}, "on_each_pair's_order": {"agree": 6, "disagree": 0}, "mean_difference": -0.05, "mean_absolute_difference_as_percent_of_the_mean_size": 3.9, "mean_absolute_difference_in_changes_between_members_as_percent_of_their_mean_size": 7.0}, "HSE06 against DD-PBE0": {"on_each_member's_sign": {"agree": 3, "disagree": 0}, "on_each_pair's_order": {"agree": 3, "disagree": 0}, "mean_difference": -0.0333, "mean_absolute_difference_as_percent_of_the_mean_size": 2.2, "mean_absolute_difference_in_changes_between_members_as_percent_of_their_mean_size": 1.5}}}]}